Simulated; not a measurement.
{"formula": "YSc5Mg4", "space_group": "P4/mmm", "property": "electric field gradients and quadrupole couplings", "method": {"name": "r²SCAN", "program": "dft", "known_error": "In our tests on 74 crystals, none a known magnet or with a U, 83 quadrupole couplings lay typically 10% from the measured ones, but small ones can be far off, and in four salts with nearly degenerate d orbitals Fe's Mössbauer splittings were mostly 1.6 to 3 times too large."}, "notes": ["The gradients are for atoms at rest. Vzz is the tensor's principal value of largest size. A coupling is the size of eQVzz/h, for the isotope's tabulated quadrupole moment Q (Stone, IAEA, INDC(NDS)-0833, 2021). A site's number counts its element's sites in the structure's order."], "caution": "Some of these results are doubtful; see the notes after them.", "structure": {"cell": {"a": 3.57, "c": 19.235}, "sites": [["Y", "1a", 0, 0, 0], ["Sc", "1d", 0.5, 0.5, 0.5], ["Sc", "2h", 0.5, 0.5, 0.1209], ["Sc", "2h", 0.5, 0.5, 0.3105], ["Mg", "2g", 0, 0, 0.2162], ["Mg", "2g", 0, 0, 0.4052]], "relaxed_in": "r²SCAN", "starting_structure": "a calculated one from the Alexandria database"}, "values": {"sites": {"Y": {"Vzz_1e21_V_per_m2": -2.15, "asymmetry": 0.55}, "Sc1": {"Vzz_1e21_V_per_m2": 0.45, "asymmetry": 0.14, "Vzz_axis": "at right angles to c", "isotope": "45Sc", "quadrupole_coupling_size_MHz": 2.39, "highest_NQR_line_MHz": 0.51}, "Sc2": {"Vzz_1e21_V_per_m2": -0.44, "asymmetry": 0.08, "Vzz_axis": "at right angles to c", "isotope": "45Sc", "quadrupole_coupling_size_MHz": 2.36, "highest_NQR_line_MHz": 0.506}, "Sc3": {"Vzz_1e21_V_per_m2": -0.18, "asymmetry": 0.53, "Vzz_axis": "at right angles to c", "isotope": "45Sc", "quadrupole_coupling_size_MHz": 0.969, "highest_NQR_line_MHz": 0.201}, "Mg1": {"Vzz_1e21_V_per_m2": 0.13, "asymmetry": 0.73, "isotope": "25Mg", "quadrupole_coupling_size_MHz": 0.622, "highest_NQR_line_MHz": 0.172}, "Mg2": {"Vzz_1e21_V_per_m2": 0.04}}}, "ground_state": {"method": "r²SCAN", "program": "dft", "energy_above_hull_meV_per_atom": 34, "magnetic_order": "ferrimagnetic", "kind_of_order_is_decided_in_this_method": false}, "notes_on_the_results": {"notes": ["At Y, Mg1 and Mg2, a coarser mesh of k-points may change the gradient by up to a quarter, or by 0.04 × 10²¹ V/m² where it is small.", "At Mg2 the asymmetry comes out as 0.08, and 25Mg's coupling and highest NQR line as 0.17 and 0.051 MHz. Only Vzz is given as a value, and it shows only that the gradient is near zero, since in a metal so small a one may be mostly the k-mesh's noise.", "The gradients are those of the magnetic state, whose order, uneven filling of the orbitals or slight distortion can give a site a gradient or an asymmetry that the structure's symmetry forbids. Where it makes a site's atoms differ, the largest is given. Vzz runs from +0.37 to +0.45 at Sc1, from −0.44 to −0.39 at Sc2 and from −0.182 to +0.128 at Sc3. An NQR line leaves out the hyperfine field of that order, which would split it.", "The remaining notes are on the crystal's structure and ground state.", "DFT often gives a metal weak moments that the real one lacks, so this one's may not be real.", "In its magnetic order, a distortion strains the crystal by up to 0.6%, which is averaged out in the structure that is given."]}, "run_times": {"this_property": ["r²SCAN single point with electric field gradients, 2 runs (20 atoms, spin-polarised): 1.9 min (180 k-points) and 3.2 min (432 k-points) on 16 vCPUs (AMD EPYC)."]}}